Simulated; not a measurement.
{"material": "LaLu₀.₇₅Y₀.₂₅O₃/BaSnO₃ on BaSnO₃(001)", "family": "junctions of perovskite oxides", "design": {"substrate": "BaSnO3", "face": "001", "first": "LaLu0.75Y0.25O3", "second": "BaSnO3"}, "junction": "LaLu₀.₇₅Y₀.₂₅O₃/BaSnO₃ on BaSnO₃(001)", "structure": "perovskite", "substrate": "BaSnO₃", "face": "(001)", "method": {"program": "dft", "version": "0.2.0 for most permittivities and relaxations of superlattices", "settings": "PAW at 520 eV. Each layer is relaxed in r²SCAN as a strained bulk crystal. Its band edges are those of a dielectric-dependent hybrid, which is PBE0 with its share of exact exchange set once to the inverse of the layer's electronic permittivity in r²SCAN. r²SCAN adds the shifts from a finer k-mesh and from spin–orbit coupling. The potentials at the atoms of an r²SCAN superlattice line up the two layers, whose middles are held while the interfaces relax, and the barriers are the mean of its two interfaces'."}, "check_against_measurements": {"summary": "The barrier for holes was compared with five measured junctions (Schafranek et al., 2011; Treske et al., 2015; Baniecki et al., 2017; Kim et al., 2019; Hoffmann et al., 2026), which are too few for a verdict. Two of the five are photoemission values that their authors think 0.3 and 0.4 eV too small, and two more junctions were left out since laboratories disagree. Its mean error was 0.58 eV in a value, more than the measured values' mean size of 0.34 eV, and 0.43 eV in a change between two junctions, which beats predicting no change (0.73 eV) only through one of the five. Two barriers calculated as 1.1 eV were measured as 0.16 and 0.30 eV, and one calculated as −0.54 eV as 0.15 eV. HSE06, which hadn't been chosen beforehand, did better on the same five, with 0.37 eV in a value and 0.16 eV in a change. The barrier for electrons did worse than predicting no change, with a mean error of 1.2 eV on six junctions, whose values were derived from valence offsets and gaps, or from tunnelling fits that their authors call underestimates (Kim et al., 2017 and 2019; Cho et al., 2021). Alloys and the gaps are unchecked.", "properties": {"barrier for holes": {"bar": "missed, with too few cases, an error in a change of 0.43 eV, against a bar of 0.35 and 0.73 for predicting no change, and an error in a value of 0.58 eV, against a bar of 0.17", "least_change_taken_as_resolved": "0.75 eV"}}, "failed": {"barrier for electrons": "an error in a change of 0.83 eV, against a bar of 0.13 and 0.27 for predicting no change"}}, "warnings": "An alloy is one small ordered cell, the interfaces are undoped, and the atoms don't vibrate. Whether a layer could be grown, or would relax its strain, separate or take another structure, is untested. Each bulk layer keeps a centre of inversion, so a ferroelectric is calculated unpolarised. The superlattice's free planes can polarise. In five junctions with a titanate, barring their moves in the plane changed the r²SCAN line-up by up to 0.05 eV. Relaxed in the DFT code's r²SCAN, eleven alloys' lattice constants lay from 0.1% below to 0.8% above the interpolated ones, so an alloy's strains can be out by that much. Two B cations in equal amounts are in rock-salt order, whose gap may be far from a random alloy's. The layers share an AO plane at one interface and a BO₂ plane at the other, and the barriers are the mean of the two. Those planes leave no charge even where the cations' valences differ, so any electron gas is left out.", "definitions": "The barrier for electrons is the second layer's conduction edge less the first's, and that for holes is the first's valence edge less the second's. Of the four methods, the last is the result, and the only one that the check against measurements speaks of. The substrate only sets the lattice in the plane. Strain is positive under tension, against a lattice that in an alloy is interpolated linearly between calculated ones.", "barriers_from_the_first_layer_into_the_second_eV": {"r²SCAN": {"electrons": -3.867, "holes": 0.814}, "HSE06": {"electrons": -4.409, "holes": 0.625}, "dielectric-dependent hybrid": {"electrons": -4.425, "holes": 0.631}, "that hybrid with spin–orbit coupling": {"electrons": -4.425, "holes": 0.829}}, "calculated_alignment": "staggered (type II)", "layers": [{"material": "LaLu₀.₇₅Y₀.₂₅O₃", "is_an_ordered_model_of_an_alloy": true, "strains_along_the_cell_vectors_in_the_plane_percent": [-1.58, -1.58], "principal_strains_in_the_plane_percent": [-1.58, -1.58], "strain_along_the_growth_percent": 1.69, "mean_bonds_A": {"Lu–O": 2.204, "Y–O": 2.239}, "warning": "The spin–orbit shift of a valence edge with Lu 4f in it is r²SCAN's, and is too large. In LaLuO₃ the DFT code gives 0.21 eV in r²SCAN, and 0.04 eV in the hybrid itself.", "mean_B_O_B_angles_degrees": {"in the plane": 141.6, "across the plane": 141.2}, "electronic_permittivity_r2scan": 4.34, "share_of_exact_exchange": 0.23, "orbitals_of_the_edges_r2scan": {"valence": {"O 2p": 0.672, "Lu 5p": 0.008, "Lu 4f": 0.293, "La 5d": 0.016, "La 4f": 0.007}, "conduction": {"O 2p": 0.02, "Lu 5d": 0.211, "Y 4d": 0.117, "La 5d": 0.126, "La 4f": 0.524}}, "gap_eV": {"r²SCAN": 4.62, "HSE06": 6.297, "dielectric-dependent hybrid": 6.824, "that hybrid with spin–orbit coupling": 6.626}, "structure_before_relaxing_A": {"symbols": ["O", "O", "O", "O", "O", "O", "O", "O", "O", "O", "O", "O", "Lu", "Lu", "Lu", "Y", "La", "La", "La", "La"], "cell": [[5.842, 0.0, 0.0], [0.0, 5.842, 0.0], [0.0, 0.0, 8.475788]], "positions": [[1.31445, 1.60655, -0.211889], [4.23545, 1.31445, 0.211889], [1.60655, 4.52755, -0.211889], [4.52755, 4.23545, 0.211889], [0.292108, 0.0, 2.118947], [2.628892, 2.921, 2.118947], [1.31445, 1.60655, 4.449783], [4.23545, 1.31445, 4.026005], [1.60655, 4.52755, 4.449783], [4.52755, 4.23545, 4.026005], [-0.292108, 0.0, 6.356841], [3.213108, 2.921, 6.356841], [0.0, 0.0, 0.0], [2.921, 2.921, 0.0], [0.0, 0.0, 4.237894], [2.921, 2.921, 4.237894], [2.921, 0.0, 2.118947], [0.0, 2.921, 2.118947], [2.921, 0.0, 6.356841], [0.0, 2.921, 6.356841]]}, "structure_after_relaxing_A": {"symbols": ["O", "O", "O", "O", "O", "O", "O", "O", "O", "O", "O", "O", "Lu", "Lu", "Lu", "Y", "La", "La", "La", "La"], "cell": [[5.842, 0.0, 0.0], [0.0, 5.842, 0.0], [-0.016583, -0.014787, 8.536572]], "positions": [[1.141131, 1.750516, 7.988181], [4.07783, 1.152844, 0.550916], [1.747586, 4.674369, 7.985656], [4.684286, 4.076696, 0.548391], [0.694334, 0.270942, 2.132056], [2.216215, 3.197303, 2.106476], [1.118082, 1.758062, 4.856634], [4.079341, 1.127607, 3.674476], [1.746076, 4.699606, 4.862095], [4.707335, 4.069151, 3.679937], [5.131083, -0.28573, 6.404516], [3.609202, 2.62991, 6.430095], [0.0, -0.0, 0.0], [2.921, 2.921, 0.0], [-0.008292, -0.007394, 4.268286], [2.912708, 2.913606, 4.268286], [3.008726, -0.263084, 2.108881], [-0.091001, 2.652785, 2.113482], [2.816691, 0.248297, 6.42769], [0.074418, 3.174428, 6.42309]]}}, {"material": "BaSnO₃", "is_an_ordered_model_of_an_alloy": false, "strains_along_the_cell_vectors_in_the_plane_percent": [0.0, 0.0], "principal_strains_in_the_plane_percent": [0.0, 0.0], "strain_along_the_growth_percent": 0.01, "mean_bonds_A": {"Sn–O": 2.066}, "mean_B_O_B_angles_degrees": {"in the plane": 180.0, "across the plane": 180.0}, "electronic_permittivity_r2scan": 4.35, "share_of_exact_exchange": 0.23, "orbitals_of_the_edges_r2scan": {"valence": {"O 2p": 1.0}, "conduction": {"O 2s": 0.264, "Sn 5s": 0.685, "Ba 5s": 0.006, "Ba 6s": 0.045}}, "gap_eV": {"r²SCAN": 1.566, "HSE06": 2.514, "dielectric-dependent hybrid": 3.029, "that hybrid with spin–orbit coupling": 3.031}, "structure_before_relaxing_A": {"symbols": ["O", "O", "O", "O", "O", "O", "O", "O", "O", "O", "O", "O", "Sn", "Sn", "Sn", "Sn", "Ba", "Ba", "Ba", "Ba"], "cell": [[5.842, 0.0, 0.0], [0.0, 5.842, 0.0], [0.0, 0.0, 8.262]], "positions": [[1.31445, 1.60655, -0.206546], [4.23545, 1.31445, 0.206546], [1.60655, 4.52755, -0.206546], [4.52755, 4.23545, 0.206546], [0.292106, 0.0, 2.0655], [2.628894, 2.921, 2.0655], [1.31445, 1.60655, 4.337546], [4.23545, 1.31445, 3.924454], [1.60655, 4.52755, 4.337546], [4.52755, 4.23545, 3.924454], [-0.292106, 0.0, 6.1965], [3.213106, 2.921, 6.1965], [0.0, 0.0, 0.0], [2.921, 2.921, 0.0], [0.0, 0.0, 4.131], [2.921, 2.921, 4.131], [2.921, 0.0, 2.0655], [0.0, 2.921, 2.0655], [2.921, 0.0, 6.1965], [0.0, 2.921, 6.1965]]}, "structure_after_relaxing_A": {"symbols": ["O", "O", "O", "O", "O", "O", "O", "O", "O", "O", "O", "O", "Sn", "Sn", "Sn", "Sn", "Ba", "Ba", "Ba", "Ba"], "cell": [[5.842, 0.0, 0.0], [0.0, 5.842, 0.0], [0.0, 0.0, 8.262715]], "positions": [[1.460458, 1.460565, 8.26254], [4.381458, 1.460435, 0.000175], [1.460542, 4.381565, 8.26254], [4.381542, 4.381435, 0.000175], [0.000294, 3.1e-05, 2.065679], [2.920706, 2.921031, 2.065679], [1.460458, 1.460565, 4.131533], [4.381458, 1.460435, 4.131183], [1.460542, 4.381565, 4.131533], [4.381542, 4.381435, 4.131183], [5.841706, -3.1e-05, 6.197037], [2.921294, 2.920969, 6.197037], [0.0, 0.0, 0.0], [2.921, 2.921, 0.0], [0.0, 0.0, 4.131358], [2.921, 2.921, 4.131358], [2.921014, 0.000143, 2.065679], [-1.4e-05, 2.921143, 2.065679], [2.920986, -0.000143, 6.197037], [1.4e-05, 2.920857, 6.197037]]}}], "superlattice": {"thicknesses_A": {"BaSnO₃": 22.7, "LaLu₀.₇₅Y₀.₂₅O₃": 27.7}, "atoms_held": [1, 3, 6, 8, 11, 14, 17, 20, 23, 26, 29, 31, 34, 36, 39, 42, 45, 48, 51, 53, 56, 59, 63, 66, 70, 73, 76, 79, 82, 85, 89, 92, 95, 98, 102, 105, 108, 111, 115, 118], "structure_before_relaxing_A": {"symbols": ["O", "O", "O", "O", "O", "O", "O", "O", "O", "O", "O", "O", "O", "O", "O", "O", "O", "O", "O", "O", "O", "O", "O", "O", "O", "O", "O", "O", "O", "O", "O", "O", "O", "Sn", "Sn", "Sn", "Sn", "Sn", "Sn", "Sn", "Sn", "Sn", "Sn", "Sn", "Ba", "Ba", "Ba", "Ba", "Ba", "Ba", "Ba", "Ba", "Ba", "Ba", "Ba", "O", "O", "O", "O", "O", "O", "O", "O", "O", "O", "O", "O", "O", "O", "O", "O", "O", "O", "O", "O", "O", "O", "O", "O", "O", "O", "O", "O", "O", "O", "O", "O", "O", "O", "O", "O", "O", "O", "O", "Lu", "Lu", "Lu", "Lu", "Lu", "Lu", "Lu", "Lu", "Lu", "Lu", "Y", "Y", "Y", "La", "La", "La", "La", "La", "La", "La", "La", "La", "La", "La", "La", "La"], "cell": [[5.842, 0.0, 0.0], [0.0, 5.842, 0.0], [-0.053895, -0.048058, 50.466325]], "positions": [[1.406563, 1.412507, 50.46615], [1.460458, 1.460565, 8.26254], [1.460458, 1.460565, 16.525255], [4.381458, 1.460435, 8.26289], [4.381458, 1.460435, 16.525605], [1.406647, 4.333507, 50.46615], [1.460542, 4.381565, 8.26254], [1.460542, 4.381565, 16.525255], [4.381542, 4.381435, 8.26289], [4.381542, 4.381435, 16.525605], [0.000294, 3.1e-05, 2.065679], [0.000294, 3.1e-05, 10.328394], [0.000294, 3.1e-05, 18.591109], [2.920706, 2.921031, 2.065679], [2.920706, 2.921031, 10.328394], [2.920706, 2.921031, 18.591109], [1.460458, 1.460565, 4.131533], [1.460458, 1.460565, 12.394248], [1.460458, 1.460565, 20.656963], [4.381458, 1.460435, 4.131183], [4.381458, 1.460435, 12.393898], [4.381458, 1.460435, 20.656613], [1.460542, 4.381565, 4.131533], [1.460542, 4.381565, 12.394248], [1.460542, 4.381565, 20.656963], [4.381542, 4.381435, 4.131183], [4.381542, 4.381435, 12.393898], [4.381542, 4.381435, 20.656613], [-0.000294, -3.1e-05, 6.197037], [-0.000294, -3.1e-05, 14.459752], [2.921294, 2.920969, 6.197037], [2.921294, 2.920969, 14.459752], [2.921294, 2.920969, 22.722467], [-0.0, 0.0, -0.0], [-0.0, 0.0, 8.262715], [-0.0, 0.0, 16.52543], [2.921, 2.921, 8.262715], [2.921, 2.921, 16.52543], [-0.0, 0.0, 4.131358], [-0.0, 0.0, 12.394073], [-0.0, 0.0, 20.656788], [2.921, 2.921, 4.131358], [2.921, 2.921, 12.394073], [2.921, 2.921, 20.656788], [2.921014, 0.000143, 2.065679], [2.921014, 0.000143, 10.328394], [2.921014, 0.000143, 18.591109], [-1.4e-05, 2.921143, 2.065679], [-1.4e-05, 2.921143, 10.328394], [-1.4e-05, 2.921143, 18.591109], [2.920986, -0.000143, 6.197037], [2.920986, -0.000143, 14.459752], [1.4e-05, 2.920857, 6.197037], [1.4e-05, 2.920857, 14.459752], [1.4e-05, 2.920857, 22.722467], [1.153568, 1.761606, 24.308218], [1.136985, 1.746819, 32.84479], [1.120402, 1.732032, 41.381362], [4.073684, 1.149147, 25.407525], [4.057101, 1.13436, 33.944097], [4.040518, 1.119573, 42.480669], [4.07783, 1.152844, 0.550916], [1.760023, 4.685459, 24.305693], [1.74344, 4.670672, 32.842265], [1.726857, 4.655885, 41.378837], [4.68014, 4.072999, 25.405], [4.663557, 4.058212, 33.941572], [4.646974, 4.043425, 42.478144], [4.684286, 4.076696, 0.548391], [0.690188, 0.267245, 26.988665], [0.673605, 0.252458, 35.525237], [0.657022, 0.237671, 44.061809], [2.212069, 3.193606, 26.963085], [2.195486, 3.178819, 35.499657], [2.178903, 3.164032, 44.036229], [1.113936, 1.754365, 29.713243], [1.097353, 1.739578, 38.249815], [1.08077, 1.724791, 46.786387], [4.075195, 1.12391, 28.531085], [4.058612, 1.109123, 37.067657], [4.042029, 1.094336, 45.604229], [1.74193, 4.695909, 29.718704], [1.725347, 4.681122, 38.255276], [1.708764, 4.666335, 46.791848], [4.703189, 4.065454, 28.536546], [4.686606, 4.050667, 37.073118], [4.670023, 4.03588, 45.60969], [5.14352, 5.56736, 22.724553], [5.126937, 5.552573, 31.261125], [5.110354, 5.537786, 39.797697], [5.093771, 5.522999, 48.334269], [3.605056, 2.626213, 31.286704], [3.588473, 2.611426, 39.823276], [3.57189, 2.596639, 48.359848], [-0.004146, -0.003697, 24.856609], [-0.020729, -0.018484, 33.393181], [-0.037312, -0.033271, 41.929753], [2.916854, 2.917303, 24.856609], [2.900271, 2.902516, 33.393181], [2.883688, 2.887729, 41.929753], [2.921, 2.921, 0.0], [-0.012438, -0.011091, 29.124895], [-0.029021, -0.025878, 37.661467], [-0.045604, -0.040665, 46.198039], [2.908562, 2.909909, 29.124895], [2.891979, 2.895122, 37.661467], [2.875396, 2.880335, 46.198039], [3.00458, 5.575219, 26.96549], [2.987997, 5.560432, 35.502062], [2.971414, 5.545645, 44.038634], [5.746853, 2.649088, 26.970091], [5.73027, 2.634301, 35.506663], [5.713687, 2.619514, 44.043235], [2.829128, 0.259387, 22.747727], [2.812545, 0.2446, 31.284299], [2.795962, 0.229813, 39.820871], [2.779379, 0.215026, 48.357443], [0.070272, 3.170731, 31.279699], [0.053689, 3.155944, 39.816271], [0.037106, 3.141157, 48.352843]]}, "structure_after_relaxing_A": {"symbols": ["O", "O", "O", "O", "O", "O", "O", "O", "O", "O", "O", "O", "O", "O", "O", "O", "O", "O", "O", "O", "O", "O", "O", "O", "O", "O", "O", "O", "O", "O", "O", "O", "O", "Sn", "Sn", "Sn", "Sn", "Sn", "Sn", "Sn", "Sn", "Sn", "Sn", "Sn", "Ba", "Ba", "Ba", "Ba", "Ba", "Ba", "Ba", "Ba", "Ba", "Ba", "Ba", "O", "O", "O", "O", "O", "O", "O", "O", "O", "O", "O", "O", "O", "O", "O", "O", "O", "O", "O", "O", "O", "O", "O", "O", "O", "O", "O", "O", "O", "O", "O", "O", "O", "O", "O", "O", "O", "O", "O", "Lu", "Lu", "Lu", "Lu", "Lu", "Lu", "Lu", "Lu", "Lu", "Lu", "Y", "Y", "Y", "La", "La", "La", "La", "La", "La", "La", "La", "La", "La", "La", "La", "La"], "cell": [[5.842, 0.0, 0.0], [0.0, 5.842, 0.0], [-0.053895, -0.048058, 50.466325]], "positions": [[1.119392, 1.583628, 50.003159], [1.460458, 1.460565, 8.26254], [1.440065, 1.475716, 16.511707], [4.381458, 1.460435, 8.26289], [4.368858, 1.4548, 16.580858], [1.552946, 4.610285, 49.996899], [1.460542, 4.381565, 8.26254], [1.466369, 4.393243, 16.474057], [4.381542, 4.381435, 8.26289], [4.387409, 4.369751, 16.55927], [0.187755, 0.019909, 2.027659], [0.000294, 3.1e-05, 10.328394], [0.098045, -0.053376, 18.598801], [2.770876, 2.927091, 2.111937], [2.920706, 2.921031, 10.328394], [2.79235, 2.956019, 18.599208], [1.488345, 1.415689, 4.218796], [1.460458, 1.460565, 12.394248], [1.539951, 1.360611, 20.798435], [4.405776, 1.459674, 4.075572], [4.381458, 1.460435, 12.393898], [4.430582, 1.516423, 20.458668], [1.42895, 4.347095, 4.216152], [1.460542, 4.381565, 12.394248], [1.447893, 4.380511, 20.856923], [4.376027, 4.390137, 4.07357], [4.381542, 4.381435, 12.393898], [4.267005, 4.479242, 20.622993], [-0.045103, -0.004629, 6.20365], [-0.000294, -3.1e-05, 14.459752], [2.968074, 2.917803, 6.199032], [2.921294, 2.920969, 14.459752], [3.123532, 2.667141, 22.670242], [-0.06209, 0.012051, -0.088403], [0.0, 0.0, 8.262715], [0.003689, -0.002475, 16.527024], [2.921, 2.921, 8.262715], [2.906208, 2.925425, 16.526056], [0.018333, -0.011541, 4.125216], [0.0, 0.0, 12.394073], [-0.022052, 0.007759, 20.667185], [2.909351, 2.909744, 4.137779], [2.921, 2.921, 12.394073], [2.926932, 2.92519, 20.662782], [2.932538, -0.027961, 2.123981], [2.921014, 0.000143, 10.328394], [2.914857, 0.007748, 18.588576], [-0.006335, 2.883814, 2.112618], [-1.4e-05, 2.921143, 10.328394], [-0.011248, 2.928961, 18.574], [2.926923, -0.006911, 6.202743], [2.920986, -0.000143, 14.459752], [-0.002255, 2.914255, 6.201282], [1.4e-05, 2.920857, 14.459752], [0.000223, 2.971248, 22.737973], [1.03628, 1.882122, 24.717163], [1.136985, 1.746819, 32.84479], [1.12206, 1.735635, 41.379946], [4.041697, 1.094939, 25.143239], [4.057101, 1.13436, 33.944097], [4.051062, 1.141744, 42.491073], [4.122823, 1.1331, 0.111007], [1.95138, 4.840127, 24.335582], [1.74344, 4.670672, 32.842265], [1.720921, 4.660312, 41.375595], [4.694985, 4.073906, 25.340822], [4.663557, 4.058212, 33.941572], [4.629882, 4.067541, 42.497565], [4.70984, 4.136185, 0.093082], [0.702421, 0.20408, 27.001968], [0.673605, 0.252458, 35.525237], [0.666198, 0.253024, 44.054231], [2.261217, 3.241742, 26.970116], [2.195486, 3.178819, 35.499657], [2.161044, 3.180151, 44.020627], [1.156717, 1.740042, 29.710628], [1.097353, 1.739578, 38.249815], [1.053277, 1.753334, 46.791878], [4.124755, 1.164728, 28.435079], [4.058612, 1.109123, 37.067657], [4.04043, 1.096425, 45.608808], [1.725279, 4.668867, 29.758023], [1.725347, 4.681122, 38.255276], [1.74436, 4.706891, 46.782041], [4.705566, 4.094748, 28.501678], [4.686606, 4.050667, 37.073118], [4.682434, 4.030531, 45.651422], [5.461288, 5.882842, 22.682092], [5.121411, 5.557318, 31.25898], [5.110354, 5.537786, 39.797697], [5.190438, 5.603619, 48.311065], [3.624456, 2.622149, 31.285245], [3.588473, 2.611426, 39.823276], [3.479923, 2.637565, 48.299525], [0.096032, -0.028685, 24.889107], [-0.020729, -0.018484, 33.393181], [-0.037021, -0.025244, 41.924579], [2.873643, 2.911014, 24.881879], [2.900271, 2.902516, 33.393181], [2.878685, 2.895886, 41.923764], [2.95649, 2.951152, -0.044049], [-0.001662, -0.009397, 29.114971], [-0.029021, -0.025878, 37.661467], [-0.015108, -0.029827, 46.173941], [2.944435, 2.925326, 29.119269], [2.891979, 2.895122, 37.661467], [2.839264, 2.887744, 46.167773], [3.057508, 5.590913, 26.882379], [2.987997, 5.560432, 35.502062], [2.979545, 5.555749, 44.037603], [5.805415, 2.651483, 26.924229], [5.73027, 2.634301, 35.506663], [5.695328, 2.627981, 44.045527], [3.005799, 0.143187, 22.699872], [2.807689, 0.24562, 31.28502], [2.795962, 0.229813, 39.820871], [2.803555, 0.216989, 48.379821], [0.094059, 3.174905, 31.263768], [0.053689, 3.155944, 39.816271], [-0.042417, 3.122355, 48.368967]]}}, "run_times": ["r²SCAN relaxation of a strained layer in the DFT code, 4 runs (20 atoms): 31 to 110 s each on 16 vCPUs (AMD EPYC, Intel Xeon).", "r²SCAN bands and permittivity of a strained layer in the DFT code, 2 runs (20 atoms): 57 to 208 s each on 16 vCPUs (AMD EPYC).", "r²SCAN, HSE06, dielectric-dependent hybrid and spin–orbit levels of a strained layer in the DFT code, 2 runs (20 atoms): 113 to 518 s each on 16 vCPUs (AMD EPYC, Intel Xeon).", "r²SCAN relaxation of the superlattice (120 atoms): 536 s on 16 vCPUs (Intel Xeon)."]}